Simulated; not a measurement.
{"formula": "Y3NiAlS7", "space_group": "P6_3", "property": "surface energy and band edges", "of": {"face": "(1 1 -2 1)", "terminations": ["S, with S at 0.52 Å and NiS at 0.76 Å beneath it as cut", "S, with S at 0.49 Å and Y at 0.97 Å beneath it as cut"]}, "method": {"name": "r²SCAN on a slab", "program": "dft"}, "notes": ["The cut isn't flat, but goes round some atoms.", "The cut breaks 10.1 Y–S (2.75 to 2.99 Å), 2.3 Ni–S (2.42 to 2.51 Å) and 0.8 Al–S (2.24 Å) bonds per nm², for the two new faces together.", "The slab's two sides differ, so its energy and stress are their means, and any pair of numbers is in the order of the terminations.", "The slab is bare and stoichiometric. A learned potential (PET-OMat) chose its cut.", "The remaining notes are on the crystal's structure and ground state.", "r²SCAN can choose the wrong magnetic order, or give one to a crystal that really has none."], "caution": "Some of these results are doubtful; see the notes after them.", "structure": {"cell": {"a": 9.578, "c": 6.148}, "sites": [["Y", "6c", 0.1545, 0.3769, 0], ["Ni", "2a", 0, 0, 0.3337], ["Al", "2b", "1/3", "2/3", 0.4258], ["S", "2b", "1/3", "2/3", 0.7883], ["S", "6c", 0.0907, 0.5694, 0.2717], ["S", "6c", 0.1003, 0.2314, 0.5945]], "relaxed_in": "r²SCAN", "starting_structure": "a calculated one from the Materials Project", "slab": {"atoms": 120, "thickness_A": 18.9, "surface_cell": {"a": 11.38, "b": 11.38, "gamma": 93.6}}}, "values": {"mean_surface_energy_J_per_m2": null, "ionisation_energy_eV": null, "electron_affinity_eV": null}, "ground_state": {"method": "r²SCAN", "program": "dft", "energy_above_hull_meV_per_atom": 4, "magnetic_order": "antiferromagnetic"}, "notes_on_the_results": {"notes": ["Those differ slightly, which adds to the error of any difference between the runs, and can by itself fail a check.", "As cut, the slab has an electric field inside, from a polar cut or from charge that passes between its sides, and it wasn't relaxed. Another termination of this face needn't have one. Such a field tilts a slab's levels, and makes its energy depend on its thickness. So its figures are unreliable, and none is given as a value.", "The remaining notes are on the crystal's structure and ground state.", "Without a U, the gap in r²SCAN of a compound with moments on an open d shell can be several times too narrow."], "on_the_method": {"known_error": "None applies, since it gives no value."}}, "run_times": {"this_property": ["The learned potential PET-OMat, first guess at the structure, which DFT may not use (24 atoms): 12 s on 4 vCPUs (AMD EPYC).", "The learned potential PET-OMat, screening and relaxations of candidate slabs, 5 runs: from 55 s (at most 96 atoms, 1 face) to 6.2 min (at most 96 atoms, 12 faces) on 16 vCPUs, summing to 14 min.", "r²SCAN single point, 18 runs (spin-polarised): from 20 s (24 atoms, 54 k-points) to 22 min (72 atoms, 54 k-points, cell with vacuum) on 16 vCPUs, summing to 68 min.", "r²SCAN single point, 2 runs (120 atoms, 30 k-points, spin-polarised, cell with vacuum): 11 to 17 min each on 32 vCPUs (Intel Xeon).", "r²SCAN single point (24 atoms, 28 k-points, spin-polarised): 75 s on 4 vCPUs (Intel Xeon).", "r²SCAN relaxation in a fixed cell, 3 runs (spin-polarised, cell with vacuum): from 74 s (72 atoms, 16 k-points, 5 steps) to 3.9 min (48 atoms, 6 k-points, 7 steps) on 16 vCPUs, summing to 8.3 min.", "r²SCAN single point (72 atoms, 9 k-points, spin-polarised, cell with vacuum): 8.2 min on 32 vCPUs (Intel Xeon).", "r²SCAN relaxation in a fixed cell (48 atoms, 4 k-points, spin-polarised, cell with vacuum, 6 steps): 7.5 min on 16 vCPUs (Intel Xeon).", "r²SCAN single point with band energies, 2 runs (36 k-points, spin-polarised): 23 s (24 atoms, bands at 1 k-point) and 1.8 min (72 atoms, bands at 6 k-points, cell with vacuum) on 16 vCPUs.", "HSE06 single point with band energies (24 atoms, 36 k-points, bands at 3 k-points, spin-polarised): 2.7 min on 16 vCPUs (AMD EPYC).", "HSE06 single point (48 atoms, 9 k-points, spin-polarised, cell with vacuum): 34 min on 16 vCPUs (Intel Xeon).", "Together these used 56 vCPU-hours.", "These runs were for 7 cuts of its faces together."]}}